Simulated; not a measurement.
{"formula": "Cs7Ca4(N3)15", "space_group": "P-1", "property": "spin–orbit splittings at the band edges", "method": {"name": "r²SCAN with spin–orbit coupling", "program": "dft", "known_error": "In our tests on 11 semiconductors with no atom heavier than tellurium, r²SCAN's split-off energies were typically 5% under the measured ones (in Carrier and Wei, arXiv:cond-mat/0403409), while its gaps are usually too narrow, and its spin splittings have had only one test against measurement (Sakano et al., arXiv:1205.3005)."}, "notes": ["The bands, and so the gap, were made self-consistent with spin–orbit coupling, with no atom moved.", "The crystal has an inversion, which with time reversal keeps every level twofold, so no band's spins are split.", "Coordinates of k are in the reciprocal axes of the conventional cell.", "The remaining notes are on the crystal's structure and ground state.", "r²SCAN makes azides too stable beside N₂. So an azide can seem stable though the real one would release energy by giving off N₂.", "The gap in r²SCAN is typically 20 to 30% too narrow, by our tests."], "values": {"r²SCAN_gap_without_the_coupling_eV": 4.4, "r²SCAN_gap_with_the_coupling_eV": 4.4, "valence_top_at": "zone-boundary point k = (−0.5, 0.5, 0.5)", "conduction_bottom_at": "near k = (0.13, −0.27, 0.13)", "valence_spin_splitting_meV": 0, "valence_spin_splitting_coefficient_α_eV_Å": 0, "conduction_spin_splitting_meV": 0, "conduction_spin_splitting_coefficient_α_eV_Å": 0}, "structure": {"cell": {"a": 9.247, "b": 10.878, "c": 11.678, "alpha": 93.18, "beta": 107.72, "gamma": 113.31}, "sites": [["Cs", "1a", 0, 0, 0], ["Cs", "2i", 0.0707, 0.4703, 0.8147], ["Cs", "2i", 0.2326, 0.3727, 0.4833], ["Cs", "2i", 0.3502, 0.9566, 0.7749], ["Ca", "2i", 0.2577, 0.9611, 0.3819], ["Ca", "2i", 0.4315, 0.5414, 0.1472], ["N", "1b", 0, 0, 0.5], ["N", "2i", 0.0107, 0.7562, 0.8113], ["N", "2i", 0.0452, 0.1021, 0.7513], ["N", "2i", 0.0651, 0.3048, 0.1303], ["N", "2i", 0.128, 0.7506, 0.4512], ["N", "2i", 0.144, 0.0517, 0.5149], ["N", "2i", 0.1398, 0.3661, 0.0704], ["N", "2i", 0.152, 0.6879, 0.5287], ["N", "2i", 0.1629, 0.1997, 0.755], ["N", "2i", 0.1714, 0.6257, 0.6057], ["N", "2i", 0.2179, 0.8433, 0.1773], ["N", "2i", 0.2548, 0.7685, 0.1296], ["N", "2i", 0.2804, 0.298, 0.758], ["N", "2i", 0.2902, 0.6933, 0.0807], ["N", "2i", 0.3713, 0.1642, 0.3064], ["N", "2i", 0.4055, 0.1441, 0.0235], ["N", "2i", 0.413, 0.2797, 0.302], ["N", "2i", 0.4095, 0.6528, 0.3502], ["N", "2i", 0.4562, 0.262, 0.0348], ["N", "2i", 0.45, 0.7677, 0.3876], ["N", "2i", 0.4537, 0.3958, 0.2995], ["N", "2i", 0.4896, 0.8835, 0.4256], ["N", "2i", 0.491, 0.6177, 0.9556]], "relaxed_in": "r²SCAN", "starting_structure": "a measured one from the Crystallography Open Database"}, "ground_state": {"method": "r²SCAN", "program": "dft", "energy_above_hull_meV_per_atom": 39, "magnetic_order": "none"}, "notes_on_the_results": {"notes": ["Without the coupling, neither edge is a threefold level that lies clear of the other bands, so no split-off energy is given."]}, "run_times": {"this_property": ["r²SCAN+SOC single point with band energies (56 atoms, 12 k-points, with a search for the band edges over many further k-points): 76 s on 16 vCPUs (AMD EPYC)."]}}